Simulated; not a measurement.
{"formula": "Nb6CoGa2", "space_group": "P-62m", "property": "optical response and colour of a metal", "method": {"name": "r²SCAN", "program": "dft", "known_error": "In our tests on 21 metals, its reflectance near 633 nm missed the measured one by 4 percentage points in the median, but by 19 to 28 in copper, TiN and AuAl₂, and in an earlier test by 38 in VN."}, "notes": ["The spectrum is that of independent particles, without local fields or spin–orbit coupling. The free electrons' damping isn't calculated, but taken as 0.1 eV. The transitions between bands are smeared by 0.1 eV, and their lifetimes, which would smooth peaks and dips, are left out.", "A reflectance is a flat surface's at normal incidence, and the colour is that of its mirror reflection in daylight. They and ε are means over polarisations. The film is free-standing and has that mean ε, and the sunlight is AM1.5G. The sphere is far smaller than the wavelength, and a value for a range is a mean over photon energy.", "The lowest plasmon is taken as the first energy at which ε₁ rises through zero with an ε₂ under 2, or under 5 if that zero is sharp. The strongest peak of energy loss can lie far higher. Over 8 eV ε₁ often grazes zero, so the plasmon can be many eV wide, and another zero could have counted. Its energy hasn't been tested against measurement.", "The remaining notes are on the crystal's structure and ground state.", "r²SCAN puts the magnetic metals Cr, Fe and Co too low in energy beside many of their compounds, so one that has been made can seem unstable, most of all where that element is among its competing phases."], "values": {"unscreened_plasma_energy_of_free_electrons_eV": 3.38, "least_unscreened_plasma_energy_over_polarisations_eV": 2.44, "polarisation_of_plasmon_and_onset": "along c", "lowest_plasmon_eV": 19.53, "interband_onset_eV": null, "reflectance_percent": {"450 nm": 53, "550 nm": 57, "633 nm": 57, "650 nm": 58}, "permittivity_at_633_nm": {"ε1": 2.3, "ε2": 27}, "interband_ε2": {"0.5 eV": 58, "0.75 eV": 67, "1 eV": 41, "1.25 eV": 41, "1.5 eV": 35, "2 eV": 27, "3 eV": 19, "5 eV": 13}, "colour_CIELAB": {"L*": 80, "a*": 0, "b*": 3, "C*": 3}, "sunlight_absorbed_by_an_opaque_piece_percent": 40, "daylight_through_a_10_nm_film_percent": 18, "width_of_hyperbolic_range_eV": 0.0, "absorption_of_a_small_sphere_in_water_um2_per_um3": {"400 to 700 nm": 12, "700 to 1350 nm": 3.8}, "mean_interband_ε2_from_800_to_2500_nm": 48}, "structure": {"cell": {"a": 7.153, "c": 3.382}, "sites": [["Nb", "3f", 0.4113, 0, 0], ["Nb", "3g", 0.7479, 0, 0.5], ["Co", "1a", 0, 0, 0], ["Ga", "2d", "1/3", "2/3", 0.5]], "relaxed_in": "r²SCAN", "starting_structure": "a calculated one from the Alexandria database"}, "ground_state": {"method": "r²SCAN", "program": "dft", "energy_above_hull_meV_per_atom": 30, "magnetic_order": "none"}, "notes_on_the_results": {"notes": ["The free electrons' plasma energy is 3.38 eV (2.4 across c and 4.7 along c). The plasmon is given for light polarised along c, where the crystal conducts best. That polarisation's ε₁ first rises through zero at 2.77 eV, but with an ε₂ of 17 that is too damped to count as a plasmon. The lowest zero that is sharp, or has little loss, is the plasmon at 19.53 eV.", "For light polarised along c, the ε₂ of the transitions between bands is already over 1 at 0.3 eV, the lowest energy that is looked at, so no onset is given. A clear window, in which it stays under 1 just above the plasmon, is looked for only where the plasmon lies under 5 eV.", "At 633 nm, by axis, ε is 4.9 + 28i across c and −2.9 + 26i along c. Depending on the polarisation, it reflects 56% across c and 60% along c, a contrast of 3 points by the unrounded values.", "The absorption of a small sphere of it in water has no strong, clear peak between 0.5 and 5 eV, but rises to 43 μm² per μm³ by 5 eV. The sphere's plasmon needs ε₁ near −3.5 and a small ε₂.", "From 0.38 eV to 2.76 eV, ε₁ is negative for one polarisation and positive for another, and that is the widest of several such stretches. But to count as hyperbolic it has to be larger in size than ε₂ in both, and no such range is 0.05 eV wide. Within that stretch it comes nearest at 0.50 eV, where ε is 23 + 56i across c and −37 + 89i along c."]}, "run_times": {"this_property": ["r²SCAN single point with independent-particle optics (9 atoms, 468 k-points, 142 bands, k·p interpolation between the k-points): 90 s on 4 vCPUs (AMD EPYC)."]}}